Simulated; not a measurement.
{"formula": "ZnTeO3", "space_group": "Pbca", "property": "lattice thermal conductivity", "of": {"temperature_K": 300}, "method": {"name": "the phonons' Boltzmann equation with three-phonon, four-phonon and isotope scattering, and wave-like tunnelling between branches, on forces from r²SCAN", "program": "The DFT code, phono3py 4.13 and FourPhonon 1.3, with our own scripts for the force constants", "known_error": "In our test of r²SCAN near 300 K on 44 crystals that are bonded in three dimensions, it lay typically 13% above single crystals' measured values and 50% above polycrystals', and one in ten was off by a factor of 2."}, "notes": ["The conductivity is a mean over directions, for the perfect lattice as it is at 0 K, whether or not that survives to this temperature.", "The force constants were fitted to the forces in 36 randomly displaced supercells, with Born charges found by perturbation theory with r²SCAN.", "The strongest bonds set the cubic forces' share, which says little of a loosely held atom.", "The carriers' medians are weighted by the heat that each mode carries, and that of the free path needn't be the product of the other two. These medians follow whichever modes still carry the heat, so more scattering can raise them.", "Branches are counted from the lowest at each wavevector.", "The phonons' mesh has 105 wavevectors, and a listed mode's share of the heat is that of all its equivalent wavevectors together. The modes nearest Γ also stand for the longer waves that the mesh misses, so their shares, and those of the lowest frequencies, depend on the mesh.", "Tunnelling between branches is in the conductivity, and is left out of the shares of the heat and of the medians.", "Wavevectors q are in the reciprocal axes of the conventional cell.", "The values leave out spin–orbit coupling.", "The remaining notes are on the crystal's structure and ground state.", "The gap in r²SCAN is typically 20 to 30% too narrow, by our tests."], "caution": "The crystal's structure or ground state is in some doubt; see the notes after the results.", "structure": {"cell": {"a": 6.343, "b": 12.316, "c": 7.375}, "sites": [["Zn", "8c", 0.1208, 0.09, 0.1099], ["Te", "8c", 0.0903, 0.1433, 0.5619], ["O", "8c", 0.0297, 0.5899, 0.1567], ["O", "8c", 0.1561, 0.5649, 0.5364], ["O", "8c", 0.1954, 0.2245, 0.9734]], "relaxed_in": "r²SCAN", "starting_structure": "a measured one from the Crystallography Open Database"}, "values": {"conductivity_W_per_m_K": 1.7, "conductivity_by_axis_W_per_m_K": {"a": 2.0, "b": 1.8, "c": 1.3}, "isotopically_pure_conductivity_W_per_m_K": 1.7, "conductivity_in_100_nm_grains_W_per_m_K": 1.4, "conductivity_by_axis_within_one_100_nm_grain_W_per_m_K": {"a": 1.6, "b": 1.6, "c": 0.94}, "frequency_below_which_heat_is_carried_in_100_nm_grains_cm-1": {"50%": 44, "90%": 166}, "percent_of_heat_by_the_lowest_three_branches_in_100_nm_grains": 56, "lattice_thermal_diffusivity_mm2_per_s": 0.74, "isochoric_heat_capacity_MJ_per_m3_K": 2.28, "heat_carriers": {"median_free_path_nm": 18, "median_speed_km_per_s": 1.9, "median_lifetime_ps": 7.8, "percent_of_heat_capacity_that_carries_half_the_heat": 0.58}, "frequency_below_which_heat_is_carried_cm-1": {"50%": 34, "90%": 128}, "percent_of_heat_by_frequency_cm-1": {"0 to 25": 24, "25 to 50": 42, "50 to 75": 14, "75 to 100": 6, "100 to 125": 3, "125 to 150": 2, "150 to 175": 1, "175 to 200": 1, "200 to 225": 1, "over 225": 5}, "percent_of_heat_by_branch": {"1": 28, "2": 25, "3": 12, "4": 4, "5": 2, "6": 1, "7 to 120": 28}, "modes_that_carry_the_most_heat": [{"branch": 1, "at": "q = (1/7, 0, 0)", "equivalent_wavevectors": 2, "frequency_cm-1": 15, "speed_km_per_s": 1.9, "lifetime_ps": 81, "percent_of_heat": 4.9}, {"branch": 2, "at": "q = (0, 0, 1/5)", "equivalent_wavevectors": 2, "frequency_cm-1": 19, "speed_km_per_s": 2.1, "lifetime_ps": 48, "percent_of_heat": 4.5}, {"branch": 3, "at": "q = (0, 0, 1/5)", "equivalent_wavevectors": 2, "frequency_cm-1": 30, "speed_km_per_s": 3.1, "lifetime_ps": 21, "percent_of_heat": 4.3}, {"branch": 2, "at": "q = (1/7, 0, 1/5)", "equivalent_wavevectors": 4, "frequency_cm-1": 27, "speed_km_per_s": 2.5, "lifetime_ps": 20, "percent_of_heat": 4.1}, {"branch": 1, "at": "q = (1/7, 1/3, 0)", "equivalent_wavevectors": 4, "frequency_cm-1": 21, "speed_km_per_s": 1.9, "lifetime_ps": 30, "percent_of_heat": 3.7}, {"branch": 2, "at": "q = (1/7, 0, 0)", "equivalent_wavevectors": 2, "frequency_cm-1": 24, "speed_km_per_s": 3.0, "lifetime_ps": 26, "percent_of_heat": 3.6}, {"branch": 1, "at": "q = (0, 0, 1/5)", "equivalent_wavevectors": 2, "frequency_cm-1": 15, "speed_km_per_s": 1.5, "lifetime_ps": 61, "percent_of_heat": 3.0}, {"branch": 2, "at": "q = (1/7, 1/3, 1/5)", "equivalent_wavevectors": 8, "frequency_cm-1": 34, "speed_km_per_s": 2.2, "lifetime_ps": 9.5, "percent_of_heat": 3.0}], "heat_capacity_weighted_anharmonic_linewidth_percent_of_frequency": 3.9, "cubic_forces_at_classical_thermal_displacements_percent_of_harmonic": 16, "four_phonon_percent_of_heat_carrying_phonons_scattering": 12, "tunnelling_percent_of_conductivity": 24}, "ground_state": {"method": "r²SCAN", "program": "dft", "energy_above_hull_meV_per_atom": 0, "magnetic_order": "none"}, "notes_on_the_results": {"notes": ["The conductivity would be 11% higher without four-phonon scattering, and unchanged in the relaxation-time approximation.", "Our own correction for the longest sound waves, which phono3py's mesh samples poorly, gives 15% of the conductivity.", "The grains' walls are taken to scatter every phonon. The conductivity in grains includes 0.41 W/(m K) of tunnelling, which was calculated again with the walls' scattering added to the modes' widths. The values by axis within one grain include tunnelling.", "Tunnelling isn't calculated again for the mean values without four-phonon scattering and with one isotope of each element, but is held at 0.41 W/(m K).", "By the fitted force constants, the lowest optical mode at Γ is 39 cm⁻¹, moving the atoms mostly along b, with 61% of its kinetic energy on Te, 23% on Zn and 15% on O; and the lowest mode of the waves that double the cell, at q = (0, 1/2, 0), is 22 cm⁻¹, moving the atoms mostly along c, with 49% of its kinetic energy on Te, 30% on Zn and 21% on O. Under 40 cm⁻¹ the fit can be off by tens of cm⁻¹, and can hide a weak instability. A mode can be low because its atoms are heavy, so these shares needn't show which atom is held most loosely.", "A separate calculation of its harmonic spectrum, by frozen waves, found no imaginary mode at its own wavevectors.", "The remaining notes are on the crystal's structure and ground state.", "Learned potentials relaxed some other structures of this formula and put them higher, and DFT didn't calculate them, so one may still be lower."]}, "run_times": {"this_property": ["Drawing of randomly displaced supercells: 2 s on 4 vCPUs (AMD EPYC).", "r²SCAN single point, 40 runs: from 12 s (120 atoms, 2 k-points) to 86 s (200 atoms, 6 k-points) on 16 vCPUs (AMD EPYC), summing to 18 min.", "r²SCAN DFPT permittivity and Born charges with their ground state (40 atoms, 18 k-points, further k-points of its own for the field's response): 54 s on 16 vCPUs (AMD EPYC).", "phono3py and FourPhonon, phonon Boltzmann transport with three-phonon scattering and randomly sampled four-phonon processes, after a fit of force constants to given forces (40 atoms, 105 three-phonon q-points): 5.8 min on 16 vCPUs (AMD EPYC).", "Together these used 6.7 vCPU-hours."]}}